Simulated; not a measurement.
{"property": "capture of carriers at a defect's level", "host": "monoclinic HfO₂", "formula": "HfO2", "space_group": "P2_1/c", "defect": "a vacancy of Hf next to an interstitial H", "symbol": "v_Hf–H_i", "level": "(0/-1)", "series": ["Capture at the levels of v_Hf–H_i in monoclinic HfO₂", "Capture at the (0/-1) level of v_Hf in monoclinic HfO₂, alone and with a neighbouring defect", "Capture at the (0/-1) level of H_i in monoclinic HfO₂, alone and with a neighbouring defect"], "method": "Every value is calculated by DFT, and not measured, in our plane-wave PAW DFT code. Each is under its method's name: the screened hybrid HSE06; DD-r²SCAN, which is r²SCAN with a share of 1/ε∞ = 0.22 of unscreened exact exchange; the middle-range hybrid HISS; or plain r²SCAN, whose gap is too narrow. The cell has 144 sites, on r²SCAN's lattice, with one mean-value k-point and smooth cutoffs centred on 510 eV (HSE06 and HISS) and 540 eV (DD-r²SCAN and r²SCAN). Each charge's start came from a search of many sites, shapes and spins in r²SCAN and HSE06, on an earlier build. HSE06 relaxed those starts. To find two states that a downhill path joins, one charge's structure is then given the other charge and relaxed. Each method relaxed both states at those spins, and followed each along the line through the minima, with closed shells kept unpolarised. Lower electronic states were searched for at both minima's structures, and not at the other points. The points take a looser SCF tolerance than the default, which moved a test's energy by under 0.2 meV. Where the carrier leaves its orbital on the defect, the difference of the two curves is extended as a straight line. Levels have Kumagai and Oba's correction (Phys. Rev. B 89, 195205), and count from that method's own band edges. The ions beyond the cell are added, as a second vibration that a point charge displaces, to the relaxation energies, Huang–Rhys factors, light, barriers and cross-sections. Cross-sections follow Alkauskas, Yan and Van de Walle (Phys. Rev. B 90, 075202), on each method's anharmonic curves. All take HSE06's electron–phonon coupling with the bands within 26 meV of the edge, uncorrected for the cell's charge, and a point charge's Sommerfeld factor at HSE06's harmonic mean mass. That analysis is by our own code. There is no spin–orbit coupling, dispersion term, vibrational entropy or narrowing of the gap by vibrations.", "lab_check": {"result": "This kind missed most of the marks that were set before it was compared with measurements. Only its levels passed. The figures are HSE06's, mostly for Si, Ge and GaN, and no gate oxide or silicon nitride was checked.", "levels": "Passed in HSE06 and DD-r²SCAN, and missed in the other two. 55 of 57 were found, and missed by 0.13 eV on average (10% of the gap), and by up to 0.67. DD-r²SCAN's missed by 0.13, HISS's by 0.18 and r²SCAN's by 0.28. Differences within a host missed by 0.14 eV, which is 90% of their mean size, though those over 0.2 eV had the right sign in 93% of pairs. The only three in oxides (Ga₂O₃ and ZnO) were all about 0.4 eV too shallow (34 to 71% of their depth). HSE06's gaps of GaN and AlN are 8% too narrow, and the other hybrids' 5 to 16% too wide. Oxides' gaps may be further off.", "relaxation_energies": "Missed. 20 were too large by 0.17 eV on average (53% of the measured mean), as an offset and not a factor, and the other hybrids' were larger still. In GaN about 0.07 eV of that comes from how the measured ones are defined. Changes within a host were good to 28%, and those over 0.1 eV had the right sign in 96% of pairs. Ten phonon energies were 37% too low, largely as they leave out the ions beyond the cell.", "light": "Missed. All 16 energies were too low, by 0.45 eV on average (17%; DD-r²SCAN's missed by 12% and HISS's by 11%) and by up to 1.3 in ZnO, though changes over 0.2 eV within a host all had the right sign. Ten widths in GaN were within 11% on average, but their order was unreliable.", "cross_sections": "Missed badly. 30 of 44 got a value. The 16 that release under three times their relaxation energy were off by a median factor of 10, and by up to 10⁵. The other 14 were off by a median factor of about 6,000, and by up to 10¹⁰ or more, nearly all too low, as were all 7 at attractive centres.", "barriers": "Missed. The cross-sections' own had a value for only 11, which missed by 0.02 eV on average, or as much as their size. Of the 16 classical barriers on the curves, 8 were under 0.1 eV, and the rest were 0.12 to 2.3 eV. So a high barrier or a small cross-section here doesn't show that the real capture is slow."}, "known_error": "A random sample, of 69 levels of 25 defects, was repeated in HSE06 in a cell about twice as large, at one k-point. In gaps over 2 eV the levels moved by 0.3% of the gap on average, the relaxation energies by 1.5% of their mean and the barriers by 5% of theirs. In narrower gaps those were 1.3%, 7% and 27%, the last mostly in a few cases. Cross-sections typically moved under twofold, but at worst by over 10⁵ (in Ge). By the later, fuller set of those repeats, about one in nine distances between the minima, and one in seven Huang–Rhys factors, moved by 10% or more. Searching 26 crossings in all coordinates changed their barriers by about 20% of their mean, and lowered 5 by over 0.1 eV. In a small cell, VASP's HSE06 repeated 172 sums of the two relaxation energies to 0.3% of their mean in the wider gaps, and to 0.5% in the narrower. In one more it ended in another electronic state, and was 55% higher. A barrier that rests on an extended curve is rough. Searching 61 defects again, with three times the random moves, found a lower state at 7 of their 183 stable charges (4%).", "definitions": "Q is the mass-weighted distance along the straight line from the higher charge's minimum (x = 0) to the lower's (x = 1). A charge's relaxation energy is its energy at the other's structure above its own minimum. Its phonon energy is from the cell's curvature along Q about that minimum, and its Huang–Rhys factor counts the phonons in its relaxation. A barrier on the curves is the least classical energy at which the two states meet, with the carrier at its band's edge. Tunnelling or a crossing off the line can make a real activation energy far lower, and a repulsive centre's field adds to it. Marcus's is (released − λ)²/4λ, for the mean relaxation energy λ, where the two are within twofold. A capture is inverted if it releases more than the final charge's relaxation energy. Light's energies are vertical ones, between the level and that band's edge. They're given where they lie in the gap and both charges keep the carrier on the defect, and don't show that it glows. A width is at half height, for a Gaussian. It takes one vibration along the line for all those in the cell, and so is narrower than they would give wherever soft and stiff ones both take part. A cross-section is for direct capture by many phonons alone, into one final structure, and is the coefficient over √(3kT/m), with the density-of-states mass. It leaves out capture through excited or hydrogen-like states, other vibrations, Auger capture and light, so a real one can be far larger. The carrier is taken to be in its band, though many oxides trap holes by themselves. A host's atom between the sites, with an empty site beside it, has sometimes just swung aside by about 1 Å, with its bonds whole. A small v is a vacancy.", "notes_with_values_in_HSE06_unless_they_name_another_method": ["In this host HSE06 traps a hole with no defect, about 0.11 eV from its band's edge. So a defect binds one only by as much as its level is deeper than that.", "Some of these results are doubtful; see the notes after them."], "band_gap_eV": {"HSE06": 5.72, "DD-r²SCAN": 6.58, "HISS": 6.58, "r²SCAN": 4.59}, "level_above_valence_band_eV": {"HSE06": 1.76, "DD-r²SCAN": 2.18, "HISS": 2.25, "r²SCAN": 0.96}, "distance_between_the_minima_u½Å": {"HSE06": 3.48, "DD-r²SCAN": 3.49, "HISS": 3.49, "r²SCAN": 4.08}, "longest_move_of_an_atom_Å": {"HSE06": 0.15, "DD-r²SCAN": 0.15, "HISS": 0.18, "r²SCAN": 0.3}, "part_of_each_relaxation_energy_from_ions_beyond_the_cell_eV": 0.28, "states": [{"charge": 0, "net_spin_μB": 1, "structure_in_HSE06": "One O lies between the sites, with 1 O at 1.30 Å and 2 Hf at 2.37 to 2.89 Å. One H lies between the sites, with 1 O at 0.97 Å. A 7-fold site of Hf is empty, 1.90 Å from the O and 1.32 Å from the H. A 3-fold site of O is empty, 1.03 Å from the O and 2.65 Å from the H. The two empty sites are 2.04 Å apart. Those two atoms are 2.64 Å apart.", "relaxation_is_a_rough_one_from_an_extended_curve_in": "r²SCAN", "relaxation_energy_eV": {"HSE06": 1.44, "DD-r²SCAN": 1.52, "HISS": 1.66, "r²SCAN": 1.26}, "phonon_energy_meV": {"HSE06": 30, "DD-r²SCAN": 31, "HISS": 32, "r²SCAN": 22}, "Huang_Rhys_factor": {"HSE06": 42.0, "DD-r²SCAN": 44.0, "HISS": 47.0, "r²SCAN": 47.0}}, {"charge": -1, "net_spin_μB": 0, "structure_in_HSE06": "One H lies between the sites, with 1 O at 0.97 Å. A 7-fold site of Hf is empty, 1.26 Å from the H. Of the host's other atoms, these have drawn together: O–O from 2.79 to 1.44 Å. Of the host's other atoms, these have drawn apart: Hf–O from 2.14 to 3.06 Å.", "relaxation_energy_eV": {"HSE06": 1.58, "DD-r²SCAN": 1.64, "HISS": 1.71, "r²SCAN": 1.41}, "phonon_energy_meV": {"HSE06": 31, "DD-r²SCAN": 31, "HISS": 32, "r²SCAN": 26}, "Huang_Rhys_factor": {"HSE06": 46.0, "DD-r²SCAN": 47.0, "HISS": 48.0, "r²SCAN": 47.0}}], "electron_capture": {"reaction": "v_Hf–H_i(0) + e⁻ → v_Hf–H_i(-1)", "centre": "neutral", "energy_released_eV": {"HSE06": 3.96, "DD-r²SCAN": 4.4, "HISS": 4.32, "r²SCAN": 3.62}, "Marcus's_barrier_eV": {"HSE06": 0.99, "DD-r²SCAN": 1.27, "HISS": 1.04, "r²SCAN": 0.98}, "emitted_light_eV": {"HSE06": 2.37, "DD-r²SCAN": 2.77, "HISS": 2.62, "r²SCAN": 2.22}, "its_width_at_0_K_eV": {"HSE06": 0.58, "DD-r²SCAN": 0.59, "HISS": 0.61, "r²SCAN": 0.51}, "absorbed_light_that_frees_the_carrier_eV": {"HSE06": 5.39, "DD-r²SCAN": 5.92, "HISS": 5.98}, "doubts_on_the_cross_section": "The coupling along the line is very weak, as it is where symmetry forbids it, so other vibrations, or a band just past the edge, may carry the capture.", "direct_multiphonon_cross_section_at_300_K_cm²": {"HSE06": "under 1e-24", "DD-r²SCAN": "under 1e-24", "HISS": "under 1e-24"}, "in_HSE06": {"coupling_eV_per_u½Å": 0.0028, "coupling_taken_at": "v_Hf–H_i(-1)", "Sommerfeld_factor_at_300_K": 1.0}}, "hole_capture": {"reaction": "v_Hf–H_i(-1) + h⁺ → v_Hf–H_i(0)", "centre": "attractive", "energy_released_eV": {"HSE06": 1.76, "DD-r²SCAN": 2.18, "HISS": 2.25, "r²SCAN": 0.96}, "barrier_rests_on_an_extended_curve_in": "HSE06, DD-r²SCAN, HISS and r²SCAN", "barrier_on_the_curves_eV": {"HSE06": 0.03, "HISS": 0.06, "r²SCAN": 0.02}, "Marcus's_barrier_eV": {"HSE06": 0.01, "DD-r²SCAN": 0.06, "HISS": 0.05, "r²SCAN": 0.03}, "emitted_light_eV": {"HSE06": 0.33, "DD-r²SCAN": 0.66, "HISS": 0.6}, "absorbed_light_that_frees_the_carrier_eV": {"HSE06": 3.35, "DD-r²SCAN": 3.81, "HISS": 3.96, "r²SCAN": 2.37}, "doubts_on_the_cross_section": "A value over 1.4e-14 cm² passes what s-wave scattering allows at 300 K, so it only shows that the capture is very fast.", "direct_multiphonon_cross_section_at_300_K_cm²": {"HSE06": 3.5e-13, "DD-r²SCAN": 5.6e-14, "HISS": 1.1e-13}, "its_range_among_the_hybrids_in_decades": 0.8, "in_HSE06": {"coupling_eV_per_u½Å": 0.031, "coupling_taken_at": "v_Hf–H_i(0)", "Sommerfeld_factor_at_300_K": 15.0, "coefficient_at_300_K_cm³_per_s": 2.3e-06, "cross_section_cm²": {"150 K": 5.9e-13, "450 K": 2.5e-13}, "its_activation_energy_near_300_K_eV": -0.02}}, "agreement_between_methods": {"the_level_lies": {"in the gap's lower half": "HSE06, DD-r²SCAN, HISS and r²SCAN"}, "the_lower_barrier_on_the_curves_is": {"the hole's": "HSE06, DD-r²SCAN, HISS and r²SCAN"}, "the_electron's_capture_is": {"inverted": "HSE06, DD-r²SCAN, HISS and r²SCAN"}, "the_hole's_capture_is": {"inverted": "HSE06, DD-r²SCAN and HISS", "not inverted": "r²SCAN"}, "range_of_λ_among_the_hybrids_as_percent_of_its_mean": 11}, "atoms_in_HSE06": {"orbital_that_takes_the_carrier": "By Löwdin's projections at x = 0.5 and one k-point, which can make like atoms differ, it has 46% on O1 (mostly p) and 34% on O3 (mostly p), and 1% on the half of the atoms that is furthest from the defect.", "bonds_and_near_distances_that_change_most_Å_from_0_to_-1": ["Hf1–O1 2.367 → 2.120", "Hf4–O3 2.296 → 2.145", "O3–O1 1.301 → 1.442", "O1–O8 2.864 → 3.004", "Hf5–O3 2.271 → 2.155", "Hf1–O12 2.069 → 2.185", "O13–Hf5 2.104 → 2.209", "O3–O5 3.840 → 3.933", "O7–O1 4.023 → 4.112"], "shortest_distances_between_a_vacancy's_neighbours_Å": ["O–O 1.30 → 1.44 (2.79 in the perfect crystal)", "O–O 2.59 → 2.59 (2.57 in the perfect crystal)", "O–O 2.70 → 2.76 (2.53 in the perfect crystal)", "O–O 2.79 → 2.76 (2.83 in the perfect crystal)", "O–O 2.78 → 2.79 (2.57 in the perfect crystal)", "O–O 2.81 → 2.82 (2.65 in the perfect crystal)"], "columns": "atom | place at x = 0, in Å from the defect's middle | move to x = 1, in Å | moments at x = 0 and 1, in μB | Bader charges likewise", "nearest_atoms": ["O1 | 0.25 -1.07 0.41 | 0.11 0.02 -0.11 | 0.50 0.00 | -0.36 -0.70", "H1 | 0.08 1.54 0.08 | 0.04 -0.12 -0.06 | 0.00 0.00 | 0.64 0.64", "O2 | 1.00 1.62 0.38 | 0.01 0.01 -0.03 | 0.01 0.00 | -1.33 -1.32", "O3 | 0.22 -0.52 1.60 | 0.03 0.03 0.04 | 0.40 0.00 | -0.47 -0.76", "Hf1 | 2.26 -2.11 -0.27 | -0.12 0.04 0.06 | 0.01 0.00 | 2.74 2.75", "Hf2 | -0.43 -1.68 -2.62 | 0.00 0.02 0.03 | 0.00 0.00 | 2.74 2.74", "O5 | -1.86 -0.65 -1.62 | -0.05 0.00 -0.02 | 0.01 0.00 | -1.36 -1.36", "O6 | 1.34 -2.62 -2.07 | -0.01 0.01 0.01 | 0.00 0.00 | -1.38 -1.38", "O8 | -2.46 -0.73 1.28 | -0.02 0.01 -0.03 | 0.00 0.00 | -1.36 -1.36", "O9 | 0.99 -3.57 0.39 | 0.04 -0.12 -0.02 | 0.04 0.00 | -1.34 -1.36", "Hf3 | 2.17 3.18 -0.38 | 0.01 0.00 0.00 | 0.00 0.00 | 2.77 2.77", "O10 | 2.84 -0.59 1.07 | 0.04 0.00 0.03 | 0.00 0.00 | -1.40 -1.40", "Hf4 | 1.80 1.00 2.28 | -0.08 -0.05 -0.03 | 0.01 0.00 | 2.76 2.77", "Hf5 | -1.33 -1.72 2.74 | 0.10 0.05 -0.08 | 0.01 0.00 | 2.76 2.77", "O11 | 0.48 -2.75 3.01 | 0.01 -0.05 0.01 | 0.01 0.00 | -1.36 -1.36", "O12 | 3.71 -3.19 -1.28 | -0.02 0.01 0.00 | 0.00 0.00 | -1.40 -1.42", "O13 | -2.28 -3.18 3.92 | 0.02 0.01 -0.02 | 0.00 0.00 | -1.40 -1.41"]}, "curves_in_HSE06": {"columns": "x | Q in u½Å | the cell's energy in eV above its own minimum, of v_Hf–H_i(0) | of v_Hf–H_i(-1). Brackets mark a point that the curve leaves out, as one charge's electrons are changing their state there or before it, and a dash one that wasn't obtained.", "points": ["-1.33 | -4.62 | 2.618 | 6.938", "-0.99 | -3.46 | 1.414 | 5.089", "-0.66 | -2.31 | 0.612 | 3.551", "-0.33 | -1.16 | 0.149 | 2.288", "0.00 | 0.00 | 0.000 | 1.297", "0.25 | 0.87 | 0.080 | 0.736", "0.50 | 1.74 | 0.311 | 0.331", "0.75 | 2.61 | 0.679 | 0.084", "1.00 | 3.48 | 1.151 | 0.000", "1.32 | 4.61 | (1.701) | 0.147", "1.65 | 5.75 | – | 0.612", "1.97 | 6.87 | – | 1.415", "2.30 | 8.01 | – | 2.615"]}, "host_crystal": {"primitive_cell_Å": ["5.1136 0.0000 -0.0068", "0.0000 5.1816 0.0000", "-0.8647 0.0000 5.2237"], "supercell_matrix": [[-1, 2, -1], [1, 2, 1], [2, -1, -1]], "nearest_image_Å": 12.4, "means_over_directions_in_r²SCAN": {"optical_permittivity": 4.55, "static_permittivity": 17.6, "mean_longitudinal_optical_phonon_meV": 83}, "masses_of_one_band_and_valley_in_HSE06": {"electron": {"density_of_states": 1.6, "harmonic_mean": 1.3}, "hole": {"density_of_states": 3.1, "harmonic_mean": 2.7}}}, "notes_on_the_results": {"notes_with_values_in_HSE06_unless_they_name_another_method": ["In r²SCAN an atom ended over 0.25 Å from its start, so the values are for another structure than HSE06's."]}, "run_times": ["HSE06 relaxation and search for lower electronic states in our DFT code, 3 runs (144 atoms): 28 to 40 s each on one H100.", "HSE06 in our DFT code: both charges' relaxations, the points of both curves, and the searches for lower electronic states (144 atoms): 213 s on one H100.", "HSE06 relaxation of the perfect supercell, and band edges in the primitive cell, in our DFT code (144 atoms): 19 s on one H200.", "HSE06 electron–phonon couplings with the band edges in our DFT code (144 atoms): 174 s on one H100.", "DD-r²SCAN in our DFT code: both charges' relaxations, the points of both curves, and the searches for lower electronic states (144 atoms): 275 s on one H100.", "DD-r²SCAN relaxation of the perfect supercell, and band edges in the primitive cell, in our DFT code (144 atoms): 17 s on one H200.", "HISS in our DFT code: both charges' relaxations, the points of both curves, and the searches for lower electronic states (144 atoms): 281 s on one H100.", "HISS relaxation of the perfect supercell, and band edges in the primitive cell, in our DFT code (144 atoms): 49 s on one H200.", "r²SCAN in our DFT code: both charges' relaxations, the points of both curves, and the searches for lower electronic states (144 atoms): 1,286 s on 32 vCPUs (AMD EPYC 9755).", "r²SCAN relaxation of the perfect supercell, and band edges in the primitive cell, in our DFT code (144 atoms): 20 s on 32 vCPUs (AMD EPYC)."]}